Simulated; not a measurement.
{"formula": "MnGaMoO6", "space_group": "P4_2nm", "property": "lattice thermal conductivity", "of": {"temperature_K": 300}, "method": {"name": "the phonons' Boltzmann equation with three-phonon, four-phonon and isotope scattering but none by spins, and wave-like tunnelling between branches, on forces from r²SCAN+U", "program": "The DFT code, phono3py 4.13 and FourPhonon 1.3, with our own scripts for the force constants", "known_error": "In our test of r²SCAN near 300 K on 44 crystals that are bonded in three dimensions, it lay typically 13% above single crystals' measured values and 50% above polycrystals', and one in ten was off by a factor of 2. None of those was a metal or a magnet, or held hydrogen."}, "notes": ["The conductivity is a mean over directions, for the perfect lattice as it is at 0 K, whether or not that survives to this temperature.", "The force constants were fitted to the forces in 78 randomly displaced supercells, with Born charges found by perturbation theory with PBEsol+U, on the crystal as relaxed in that, with a U of 3.9 eV on Mn and 4.38 eV on Mo.", "The forces are those of the ferromagnetic state that was calculated, at 0 K. Heat that the spins carry is left out, and so is their scattering of phonons. That scattering would lower the lattice's part, above all where the spins are disordered. In our test at 300 K, MnF₂, MnO and MnTe, and NiO and Fe₂O₃ with a U, came out at 0.7 to 1.4 times their measured conductivities, but Cr₂O₃ at 3.4 times.", "The strongest bonds set the cubic forces' share, which says little of a loosely held atom.", "The carriers' medians are weighted by the heat that each mode carries, and that of the free path needn't be the product of the other two. These medians follow whichever modes still carry the heat, so more scattering can raise them.", "Branches are counted from the lowest at each wavevector.", "The phonons' mesh has 405 wavevectors, and a listed mode's share of the heat is that of all its equivalent wavevectors together. The modes nearest Γ also stand for the longer waves that the mesh misses, so their shares, and those of the lowest frequencies, depend on the mesh.", "Tunnelling between branches is in the conductivity, and is left out of the shares of the heat and of the medians.", "The crystal is taken as perfectly ordered, and any mixing of its elements on one kind of site, as in a solid solution, would usually lower the conductivity, and greatly if their masses differ widely.", "The heat capacity and the diffusivity too are the vibrations' alone.", "Wavevectors q are in the reciprocal axes of the conventional cell.", "The remaining notes are on the crystal's structure and ground state.", "The gap in r²SCAN+U may be too narrow, but a U on Mo or W can also open a gap in a crystal that is really a metal.", "r²SCAN+U can choose the wrong magnetic order, or give one to a crystal that really has none."], "caution": "The crystal's structure or ground state is in some doubt; see the notes after the results.", "values": {"conductivity_W_per_m_K": 17, "conductivity_by_axis_W_per_m_K": {"a": 16, "b": 16, "c": 18}, "isotopically_pure_conductivity_W_per_m_K": 17, "conductivity_in_100_nm_grains_W_per_m_K": 9.6, "conductivity_by_axis_within_one_100_nm_grain_W_per_m_K": {"a": 9.4, "b": 9.4, "c": 9.9}, "frequency_below_which_heat_is_carried_in_100_nm_grains_cm-1": {"50%": 123, "90%": 266}, "percent_of_heat_by_the_lowest_three_branches_in_100_nm_grains": 53, "lattice_thermal_diffusivity_mm2_per_s": 5.6, "isochoric_heat_capacity_MJ_per_m3_K": 2.97, "heat_carriers": {"median_free_path_nm": 65, "median_speed_km_per_s": 4.2, "median_lifetime_ps": 13, "percent_of_heat_capacity_that_carries_half_the_heat": 0.85}, "frequency_below_which_heat_is_carried_cm-1": {"50%": 92, "90%": 220}, "percent_of_heat_by_frequency_cm-1": {"0 to 50": 17, "50 to 100": 40, "100 to 150": 21, "150 to 200": 10, "200 to 250": 5, "250 to 300": 3, "over 300": 4}, "percent_of_heat_by_branch": {"1": 31, "2": 18, "3": 20, "4": 5, "5": 7, "6": 2, "7 to 54": 17}, "modes_that_carry_the_most_heat": [{"branch": 3, "at": "q = (1/9, 0, 1/5)", "equivalent_wavevectors": 8, "frequency_cm-1": 92, "speed_km_per_s": 8.2, "lifetime_ps": 20, "percent_of_heat": 5.7}, {"branch": 3, "at": "q = (1/9, 0, 0)", "equivalent_wavevectors": 4, "frequency_cm-1": 60, "speed_km_per_s": 7.2, "lifetime_ps": 34, "percent_of_heat": 4.6}, {"branch": 1, "at": "q = (1/9, 0, 0)", "equivalent_wavevectors": 4, "frequency_cm-1": 39, "speed_km_per_s": 4.6, "lifetime_ps": 78, "percent_of_heat": 4.4}, {"branch": 3, "at": "q = (0, 0, 1/5)", "equivalent_wavevectors": 2, "frequency_cm-1": 67, "speed_km_per_s": 8.9, "lifetime_ps": 46, "percent_of_heat": 4.2}, {"branch": 1, "at": "q = (1/9, 0, 1/5)", "equivalent_wavevectors": 8, "frequency_cm-1": 47, "speed_km_per_s": 4.2, "lifetime_ps": 46, "percent_of_heat": 3.5}, {"branch": 1, "at": "q = (1/9, 1/9, 0)", "equivalent_wavevectors": 4, "frequency_cm-1": 38, "speed_km_per_s": 3.1, "lifetime_ps": 140, "percent_of_heat": 3.0}, {"branch": 1, "at": "q = (1/9, 1/9, 1/5)", "equivalent_wavevectors": 8, "frequency_cm-1": 50, "speed_km_per_s": 3.6, "lifetime_ps": 53, "percent_of_heat": 2.7}, {"branch": 2, "at": "q = (1/9, 0, 1/5)", "equivalent_wavevectors": 8, "frequency_cm-1": 59, "speed_km_per_s": 5.3, "lifetime_ps": 18, "percent_of_heat": 2.2}], "heat_capacity_weighted_anharmonic_linewidth_percent_of_frequency": 1.3, "cubic_forces_at_classical_thermal_displacements_percent_of_harmonic": 13, "four_phonon_percent_of_heat_carrying_phonons_scattering": 3, "tunnelling_percent_of_conductivity": 3}, "structure": {"cell": {"a": 4.508, "c": 8.978}, "sites": [["Mn", "2a", 0, 0, 0], ["Ga", "2a", 0, 0, 0.334], ["Mo", "2a", 0, 0, 0.6672], ["O", "4c", 0.1918, 0.1918, 0.8383], ["O", "4c", 0.1959, 0.1959, 0.1632], ["O", "4c", 0.2002, 0.2002, 0.4995]], "relaxed_in": "r²SCAN+U (U = 1.7 eV on Mn and 2.7 eV on Mo)", "starting_structure": "a calculated one from the Alexandria database"}, "ground_state": {"method": "r²SCAN+U", "program": "dft", "energy_above_hull_meV_per_atom": 39, "magnetic_order": "ferromagnetic"}, "notes_on_the_results": {"notes": ["The conductivity would be 3% higher without four-phonon scattering, and 1% higher in the relaxation-time approximation.", "Our own correction for the longest sound waves, which phono3py's mesh samples poorly, gives 15% of the conductivity.", "The grains' walls are taken to scatter every phonon. The conductivity in grains includes 0.53 W/(m K) of tunnelling, which was calculated again with the walls' scattering added to the modes' widths. The values by axis within one grain include tunnelling.", "Tunnelling isn't calculated again for the mean values without four-phonon scattering and with one isotope of each element, but is held at 0.53 W/(m K).", "By the fitted force constants, the lowest optical mode at Γ is 117 cm⁻¹, moving the atoms mostly perpendicular to c, with 57% of its kinetic energy on Mo and 35% on Ga; and the lowest mode of the waves that double the cell, at Z, is 77 cm⁻¹, moving the atoms mostly perpendicular to c, with 39% of its kinetic energy on Mo, 28% on Ga, 19% on O and 15% on Mn. A mode can be low because its atoms are heavy, so these shares needn't show which atom is held most loosely.", "A separate calculation of its harmonic spectrum, by frozen waves, found no imaginary mode at its own wavevectors.", "The remaining notes are on the crystal's structure and ground state.", "The gap depends on the magnetic order: on the k-points of the final runs in r²SCAN+U, an order with opposed spins at +1.6 meV per Mn or Mo atom has a gap about 0.5 eV wider than the given order's."]}, "run_times": {"this_property": ["Drawing of randomly displaced supercells: 3 s on 4 vCPUs (AMD EPYC).", "r²SCAN+U single point, 82 runs (spin-polarised): from 14 s (54 atoms, 12 k-points) to 3.5 min (90 atoms, 3×3×3 k-mesh) on 16 vCPUs, summing to 69 min.", "PBEsol+U single point, 6 runs (18 atoms, spin-polarised): from 6 s (36 k-points, light settings) to 45 s (256 k-points) on 4 vCPUs (AMD EPYC), summing to 95 s.", "PBEsol+U search for the lowest filling of the orbitals, 2 runs (18 atoms, 18 k-points, spin-polarised, light settings): 6 to 30 s each on 4 vCPUs (AMD EPYC).", "PBEsol+U relaxation (18 atoms, 100 k-points, spin-polarised, 5 steps): 24 s on 16 vCPUs (Intel Xeon).", "PBEsol+U single point with band energies (18 atoms, 192 k-points, bands at 74 k-points, spin-polarised): 11 s on 16 vCPUs (AMD EPYC).", "PBEsol+U single point with band energies (18 atoms, 192 k-points, bands at 18 k-points, spin-polarised): 17 s on 4 vCPUs (AMD EPYC).", "PBEsol+U DFPT permittivity and Born charges with their ground state (18 atoms, 128 k-points, further k-points of its own for the field's response, spin-polarised): 78 s on 16 vCPUs (Intel Xeon).", "phono3py and FourPhonon, phonon Boltzmann transport with three-phonon scattering and randomly sampled four-phonon processes, after a fit of force constants to given forces (18 atoms, 405 three-phonon q-points): 2.5 min on 16 vCPUs (Intel Xeon).", "Together these used 20 vCPU-hours."]}}